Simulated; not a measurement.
{"formula": "KCu4F8", "space_group": "C2/m", "property": "plasma frequency and Fermi velocity", "method": {"name": "r²SCAN+U (U = 3 eV on Cu)", "program": "The DFT code and BoltzTraP2 26.3.1", "known_error": "In our tests on 28 metals, its plasma frequencies missed the measured ones by 13% in the median and were mostly too high, most of all in the magnets Fe and FeSn, at 1.7 and 2.6 times the measured."}, "notes": ["BoltzTraP2 interpolated the bands from 2114 irreducible k-points. The sums over the Fermi surface are at 300 K, without spin–orbit coupling. The plasma frequency is Drude's, unscreened. All electrons are taken to have one mean free path λ, which isn't calculated. Correlations that make electrons heavier are left out.", "These figures depend on the U, and this method can leave a real Mott insulator metallic.", "These are the figures of the magnetic order that is given, and can change much with that order.", "The remaining notes are on the crystal's structure and ground state.", "r²SCAN+U can choose the wrong magnetic order, or give one to a crystal that really has none."], "caution": "Some of these results are doubtful; see the notes after them.", "structure": {"cell": {"a": 11.48, "b": 5.927, "c": 8.047, "beta": 128.85}, "sites": [["K", "2a", 0, 0, 0], ["Cu", "4h", 0, 0.2493, 0.5], ["Cu", "4i", 0.2633, 0, 0.5205], ["F", "4i", 0.0003, 0, 0.6621], ["F", "4i", 0.4954, 0, 0.336], ["F", "8j", 0.2372, 0.2415, 0.3272]], "relaxed_in": "r²SCAN+U (U = 3 eV on Cu)", "starting_structure": "a calculated one from the Alexandria database"}, "values": {"plasma_frequency_eV": 0.4, "rms_fermi_velocity_1e5_m_per_s": 0.26, "resistivity_times_mean_free_path_1e-16_ohm_m2": 108, "lowest_plasma_frequency_eV": 0.11, "highest_plasma_frequency_eV": 0.67, "resistivity_times_mean_free_path_along_best_axis_1e-16_ohm_m2": 42.8, "resistivity_times_mean_free_path_along_worst_axis_1e-16_ohm_m2": 619, "spin_polarisation_of_current_percent": -100}, "ground_state": {"method": "r²SCAN+U", "program": "dft", "energy_above_hull_meV_per_atom": 104, "magnetic_order": "ferromagnetic", "kind_of_order_is_decided_in_this_method": false}, "notes_on_the_results": {"notes": ["The plasma frequency is 0.67 eV along b, 0.16 at 15° from c and 0.11 at 15° from the normal to the bc plane, with a root mean square of 0.40.", "The resistivity times λ is 42.8 × 10⁻¹⁶ Ω m² along b, 353 at 20° from c and 619 at 20° from the normal to the bc plane, with a harmonic mean of 108.", "The mean plasma frequency is 0.00 eV for the majority spin and 0.40 eV for the minority spin, which add in squares. In these sums the two spins have 0.00 and 1.50 states per eV and atom. With one relaxation time, the current's spin polarisation is 100%, in favour of the minority spin.", "A plasma frequency under 0.2 eV may be mostly the k-mesh's noise.", "The remaining notes are on the crystal's structure and ground state.", "The lowest calculated mixture of competing phases rests on the fitted energy of Cu, with which that metal's compounds are usually off by 0.1 eV for each of its atoms, and seldom by over 0.3. Alloys and other metal-rich compounds of Cu are left out in r²SCAN+U, and one of them might lower the mixture.", "The magnetic order is undecided, since the lowest states are too close to rank with confidence.", "The ground state's Fermi level lies less than 0.1 eV above a gap of about 2.3 eV, with 1 electron between them for every 13 atoms.", "The crystal comes out as a metal with its U, which suits insulators: a U favours moments, and an order of charges or orbitals that would open a gap can be missed."]}, "run_times": {"this_property": ["r²SCAN+U single point with band energies, 11 runs (13 atoms, 480 k-points, spin-polarised): from 45 s (bands at 106 k-points) to 4.3 min (bands at 320 k-points) on 16 vCPUs (Intel Xeon), summing to 17 min.", "BoltzTraP2, band interpolation and Boltzmann transport, 4 runs (13 atoms, 4 bands): from 3 s (106 irreducible k-points) to 32 s (2,114 irreducible k-points) on 4 vCPUs (AMD EPYC), summing to 43 s.", "Together these used 4.5 vCPU-hours."]}}